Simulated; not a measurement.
{"formula": "HoAl3(BO3)4", "space_group": "R32", "property": "Raman spectrum", "method": {"name": "harmonic modes at Γ, from force constants, Born charges and Raman tensors by perturbation theory in r²SCAN, with Placzek's formula for a powder's areas at 532 nm and 300 K, off resonance", "program": "Our DFT code, with our own scripts for the modes, their symmetries and their areas", "known_error": "In our tests on 40 insulators, half of 110 measured Raman lines were met within 1.4%, and nine in ten within 7%; the line of largest area was the one that is measured strongest in 8 of 10 crystals (whose spectra we took from memory), and no efficiency was set against a measured one."}, "notes": ["Strongest means of largest area. Widths aren't calculated, and a narrow line may stand taller.", "Only a few kinds of bond are examined in naming a mode's motion, so it may also stretch others.", "Our tests of these vibrations against measurement had no crystal with a partly filled 4f shell in the core.", "Stability away from Γ wasn't calculated.", "The remaining notes are on the crystal's structure and ground state.", "Ho is calculated as trivalent, with its 4f electrons held in the core, so their moment and levels are left out. Its PAW file is pslibrary's, regenerated with an added f projector that was set by agreement with VASP.", "The gap in r²SCAN is usually too narrow, but the 4f levels that are left out, above all Pr's and Tb's, can really lie inside a wide gap, and make the real one narrower still."], "values": {"lines_allowed_by_symmetry": 26, "strongest_line_cm-1": 1023, "strongest_line_percent_of_area": 29, "strongest_line_efficiency_1e-9_per_cm_per_sr": 11, "total_efficiency_1e-9_per_cm_per_sr": 39, "lines": [{"frequency_cm-1": 104, "symmetry": "E", "area_percent_of_strongest": 5, "kinetic_energy_and_motion": "Ho 56%, O 29%"}, {"frequency_cm-1": 230, "symmetry": "E", "area_percent_of_strongest": 6, "kinetic_energy_and_motion": "O 75%; shifts BO₃ groups"}, {"frequency_cm-1": 260, "symmetry": "E", "area_percent_of_strongest": 8, "kinetic_energy_and_motion": "O 73%, Al 17%"}, {"frequency_cm-1": 264, "symmetry": "A1", "area_percent_of_strongest": 3, "kinetic_energy_and_motion": "O 59%, Al 26%; shifts BO₃ groups"}, {"frequency_cm-1": 305, "symmetry": "E", "area_percent_of_strongest": 26, "kinetic_energy_and_motion": "O 66%, Al 23%"}, {"frequency_cm-1": 340, "symmetry": "E", "area_percent_of_strongest": 23, "kinetic_energy_and_motion": "O 86%; turns BO₃ groups"}, {"frequency_cm-1": 376, "symmetry": "E", "area_percent_of_strongest": 4, "kinetic_energy_and_motion": "O 71%, Al 24%; turns BO₃ groups"}, {"frequency_cm-1": 394, "symmetry": "A1", "area_percent_of_strongest": 3, "kinetic_energy_and_motion": "O 64%, Al 35%"}, {"frequency_cm-1": 399, "symmetry": "E", "area_percent_of_strongest": 43, "kinetic_energy_and_motion": "O 60%, Al 26%"}, {"frequency_cm-1": 422, "symmetry": "E", "area_percent_of_strongest": 4, "kinetic_energy_and_motion": "O 79%"}, {"frequency_cm-1": 484, "symmetry": "E", "area_percent_of_strongest": "<1", "kinetic_energy_and_motion": "O 50%, Al 38%; stretches Al–O"}, {"frequency_cm-1": 496, "symmetry": "E", "area_percent_of_strongest": 3, "kinetic_energy_and_motion": "Al 52%, O 45%; stretches Al–O"}, {"frequency_cm-1": 533, "symmetry": "E", "area_percent_of_strongest": 10, "kinetic_energy_and_motion": "O 58%, Al 39%; stretches Al–O"}, {"frequency_cm-1": 559, "symmetry": "A1", "area_percent_of_strongest": 7, "kinetic_energy_and_motion": "O 63%, Al 33%; stretches Al–O"}, {"frequency_cm-1": 613, "symmetry": "E", "area_percent_of_strongest": 13, "kinetic_energy_and_motion": "O 80%; bends BO₃ groups"}, {"frequency_cm-1": 674, "symmetry": "A1", "area_percent_of_strongest": 2, "kinetic_energy_and_motion": "O 88%; bends BO₃ groups"}, {"frequency_cm-1": 677, "symmetry": "E", "area_percent_of_strongest": 10, "kinetic_energy_and_motion": "O 78%, B 18%; bends BO₃ groups"}, {"frequency_cm-1": 708, "symmetry": "E", "area_percent_of_strongest": 4, "kinetic_energy_and_motion": "O 77%, B 20%; bends BO₃ groups"}, {"frequency_cm-1": 758, "symmetry": "E", "area_percent_of_strongest": 41, "kinetic_energy_and_motion": "O 50%, B 48%; bends BO₃ groups"}, {"frequency_cm-1": 973, "symmetry": "A1", "area_percent_of_strongest": 1, "kinetic_energy_and_motion": "O 99%; stretches B–O symmetrically"}, {"frequency_cm-1": 996, "symmetry": "E", "area_percent_of_strongest": "<1", "kinetic_energy_and_motion": "O 99%; stretches B–O symmetrically"}, {"frequency_cm-1": 1023, "symmetry": "A1", "area_percent_of_strongest": 100, "kinetic_energy_and_motion": "O 98%; stretches B–O symmetrically"}, {"frequency_cm-1": 1264, "symmetry": "E", "area_percent_of_strongest": "<1", "kinetic_energy_and_motion": "B 74%, O 25%; stretches B–O antisymmetrically"}, {"frequency_cm-1": 1299, "symmetry": "E", "area_percent_of_strongest": 1, "kinetic_energy_and_motion": "B 68%, O 31%; stretches B–O antisymmetrically"}, {"frequency_cm-1": 1311, "symmetry": "A1", "area_percent_of_strongest": 7, "kinetic_energy_and_motion": "B 71%, O 28%; stretches B–O antisymmetrically"}, {"frequency_cm-1": 1349, "symmetry": "E", "area_percent_of_strongest": 21, "kinetic_energy_and_motion": "B 72%, O 28%; stretches B–O antisymmetrically"}], "optical_modes_by_where_symmetry_allows_them": {"Raman": "7A1", "infrared": "12A2", "Raman and infrared": "19E"}, "mean_electronic_permittivity": 3.08}, "structure": {"cell": {"a": 9.276, "c": 7.208}, "sites": [["Ho", "3a", 0, 0, 0], ["Al", "9d", 0.5556, 0, 0], ["B", "3b", 0, 0, 0.5], ["B", "9e", 0.4433, 0, 0.5], ["O", "9e", 0.5916, 0, 0.5], ["O", "9e", 0.8512, 0, 0.5], ["O", "18f", 0.033, 0.2164, 0.1872]], "relaxed_in": "r²SCAN", "starting_structure": "a measured one from the Crystallography Open Database"}, "ground_state": {"method": "r²SCAN", "program": "our DFT code", "energy_above_hull_meV_per_atom": 0, "magnetic_order_without_4f_moments": "none"}, "notes_on_the_results": {"notes": ["In the vibration at 1023 cm⁻¹, with the largest move of an atom taken as 0.1 Å, the first-order changes of length include +0.06 to +0.11 Å for B–O (1.37 to 1.38 Å long) and −0.08 to −0.05 Å for Al–O (1.86 to 1.93 Å long, and changing most at 1.86).", "For the three strongest lines, the sites with at least 15% of the kinetic energy are: O3 (54%), O1 (23%) and O2 (21%) in the A1 line at 1023 cm⁻¹; O3 (51%) and Al (26%) in the E line at 399 cm⁻¹; B2 (48%) and O3 (39%) in the E line at 758 cm⁻¹. An element's sites are numbered in the structure's order.", "Polar modes are given at their transverse frequencies, with only the Raman area that is scattered within about 15 cm⁻¹ of those. Their longitudinal and oblique waves scatter at other frequencies, up to 1468 cm⁻¹, and are left out of the lines, the total and the shares."]}, "run_times": {"this_property": ["Our DFT code, r²SCAN DFPT Γ-point phonons, permittivity and Born charges with their ground state (20 atoms, 4×4×4 k-mesh): 4.5 min on 16 vCPUs (AMD EPYC).", "Our DFT code, r²SCAN DFPT Raman tensors and χ⁽²⁾ with their ground state (20 atoms, 3×3×3 k-mesh, 4×4×4 k-mesh for the field's response in a reduced basis): 10 min on 16 vCPUs (Intel Xeon).", "Together these used 3.9 vCPU-hours."]}}